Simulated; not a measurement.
{"formula": "Na5Cm4Si4O17", "space_group": "I-4", "property": "relaxed structure and formation energy", "method": {"name": "r²SCAN", "program": "dft", "known_error": "On compounds of Pa to Cm in our tests, with or without rVV10, it missed over 50 measured formation enthalpies by 0.07 to 0.08 eV per atom and 147 volumes by 2.2% on average."}, "notes": ["DFT took every step of the relaxation. No distortion of lower symmetry was looked for, except any that an order of spins or orbitals brings, so the crystal may be unstable against one.", "The values with spin–orbit coupling rest on a further run, with no atom moved and the spins started along c. All the others leave it out. With Pa to Cm we haven't tested the coupling's effect on the formation energy against measurement, and it can differ much between functionals and between programs.", "The hull is built from a list of measured and predicted phases of these elements, in the same method. Most of those were relaxed by a learned potential and then loosely by DFT, which in a few left the potential's cell as it was.", "In our tests the cohesive energies of Th to Cm missed by up to 1 eV per atom.", "The density takes Cm's mass number as 247.", "A label such as Na1 counts that element's sites, in the structure's order.", "Our list of phases has no other structure of this formula, so none was compared.", "Nearly all the compounds of Cm from which the hull is built are copies of like elements' compounds, so a missing competing phase is likelier than usual.", "Curium has no stable isotope, so this crystal is radioactive.", "r²SCAN can choose the wrong magnetic order, or give one to a crystal that really has none."], "caution": "Some of these results are doubtful; see the notes after them.", "structure": {"cell": {"a": 11.758, "c": 5.515}, "sites": [["Na", "2a", 0, 0, 0], ["Na", "8g", 0.0903, 0.3952, 0.4817], ["Cm", "8g", 0.1133, 0.8221, 0.4771], ["Si", "8g", 0.1044, 0.2514, 0.9881], ["O", "2b", 0, 0, 0.5], ["O", "8g", 0.0347, 0.2193, 0.7416], ["O", "8g", 0.0487, 0.1866, 0.2198], ["O", "8g", 0.1094, 0.3883, 0.03], ["O", "8g", 0.2059, 0.7663, 0.0657]], "relaxed_in": "r²SCAN", "before_relaxation": {"source": "a guess, made by putting other elements into another crystal's structure, with its cell estimated from like compounds, by learned potentials and a fit to DFT's volumes", "space_group": "I-4", "cell": {"a": 11.858, "c": 5.504}, "sites": [["Na", "2a", 0, 0, 0], ["Na", "8g", 0.0898, 0.395, 0.4901], ["Cm", "8g", 0.1167, 0.8178, 0.4794], ["Si", "8g", 0.1022, 0.2481, 0.9907], ["O", "2b", 0, 0, 0.5], ["O", "8g", 0.0349, 0.2111, 0.7457], ["O", "8g", 0.0468, 0.1895, 0.2294], ["O", "8g", 0.1059, 0.3847, 0.0194], ["O", "8g", 0.2017, 0.7695, 0.052]]}}, "values": {"formation_energy_eV_per_atom": -2.955, "energy_above_hull_meV_per_atom": 15, "cohesive_energy_eV_per_atom": 5.87, "band_gap_eV": 0.2, "gap_is_direct": false, "least_direct_gap_eV": 0.24, "density_g_per_cm3": 6.48, "volume_Å3_per_atom": 12.71, "magnetic_order": "ferromagnetic", "kind_of_order_is_decided_in_this_method": false, "net_moment_μB_per_formula_unit": 27.0, "formation_energy_with_spin_orbit_eV_per_atom": -2.958, "band_gap_with_spin_orbit_eV": 0.23, "dimensions_of_bonding": 3, "is_polar": false, "nearest_neighbours_Å": {"Si–O": 1.63, "Cm–O": 2.32, "Na–O": 2.38}, "neighbours": {"Na1": "10 O (4 at 2.57, 2 at 2.76 and 4 at 2.97 Å)", "Na2": "7 O at 2.38 to 3.03 Å [1 more O at 3.17 Å]", "Cm": "8 O at 2.32 to 2.60 Å", "Si": "4 O (3 at 1.63 and 1 at 1.64 Å) [SiO₄ tetrahedron, angles 104 to 112°]", "O1": "4 Cm at 2.48 Å and 2 Na at 2.76 Å", "O2 and O3": "1 Si at 1.63 Å, 2 Cm at 2.32 to 2.42 Å and 2 Na (1 at 2.57 to 2.60 and 1 at 2.89 to 2.97 Å)", "O4": "1 Si at 1.63 Å, 4 Na (3 at 2.38 to 2.53 and 1 at 3.03 Å) and 1 Cm at 2.50 Å", "O5": "1 Si at 1.64 Å, 1 Na at 2.40 Å and 2 Cm at 2.42 and 2.60 Å"}, "shortest_distances_of_other_pairs_Å": {"Cm–Si": 3.02, "Na–Si": 3.09, "Na–Na": 3.25, "Na–Cm": 3.48, "Cm–Cm": 3.52}, "lowest_mixture_of_other_formulas": [{"formula": "NaCmSiO4", "space_group": "Pna2_1", "share_of_atoms": 0.7, "formation_energy_eV_per_atom": -3.08, "structure_is_by_analogy": true}, {"formula": "Na2SiO3", "space_group": "Cmc2_1", "share_of_atoms": 0.2, "formation_energy_eV_per_atom": -2.555, "structure_is_from": "the Materials Project"}, {"formula": "CmO2", "space_group": "Fm-3m", "share_of_atoms": 0.1, "formation_energy_eV_per_atom": -3.026}], "energy_above_that_mixture_meV_per_atom": 15}, "notes_on_the_results": {"notes": ["Opposed spins lay about as low or lower in the rougher runs, and that order may not have been relaxed in the structure by which parallel spins then gained, so the kind of order isn't decided.", "Through its 10 O, Na1 shares faces with 8 Cm, edges with 4 Si, and corners with 10 Na. Through its 7 O, Na2 shares faces with 2 Cm, edges with 5 Na, 1 Cm and 2 Si, and corners with 4 Na, 2 Cm and 3 Si. Through its 8 O, Cm shares faces with 4 Na and 2 Cm, edges with 1 Na and 2 Si, and corners with 2 Na, 3 Cm and 3 Si. Through its 4 O, Si shares edges with 3 Na and 2 Cm, and corners with 3 Na and 3 Cm.", "The formation energy is relative to bcc Na, antiferromagnetic distorted double hcp Cm, diamond Si and O₂ molecules.", "The relaxed crystal is itself among the listed phases, one built by analogy with a form of Na₅Nd₄Si₄O₁₇.", "A distortion to a lower symmetry strains the crystal by up to 0.3% and shifts atoms by up to 0.07 Å, which is averaged out in the structure that is given. Before that averaging, half of Cm has 8 O at 2.32 to 2.59 Å and half has 8 O at 2.32 to 2.61 Å.", "The band gap is indirect, from a point near k = (0.99, 0.01, 0.32) to the zone-boundary point k = (0.5, 0.5, 0). Both edges of the gap belong to the majority spin. The least direct gap within one spin lies at the zone-boundary point k = (0.5, 0.5, 0). Here k is in the reciprocal axes of the conventional cell.", "Spin–orbit coupling changes the gap by at most a third, and on average narrows the direct gaps by under a third of the least one, so the bands are taken not to be inverted by it.", "In r²SCAN, a gap as narrow as this crystal's is often half the real one, or less."]}, "run_times": {"relaxation_and_ground_state": ["r²SCAN single point (30 atoms, 24 k-points, spin-polarised): 3.6 min on 4 vCPUs (Intel Xeon).", "r²SCAN single point, 20 runs (spin-polarised): from 51 s (30 atoms, 81 k-points, light settings) to 13 min (60 atoms, 48 k-points, light settings) on 16 vCPUs (Intel Xeon), summing to 99 min.", "r²SCAN single point (60 atoms, 180 k-points, spin-polarised): 22 min on 32 vCPUs (Intel Xeon).", "r²SCAN relaxation, 3 runs (spin-polarised): from 8.3 min (30 atoms, 160 k-points, 8 steps) to 62 min (60 atoms, 36 k-points, 11 steps) on 16 vCPUs (Intel Xeon), summing to 1.7 h.", "r²SCAN relaxation (60 atoms, 180 k-points, spin-polarised, 6 steps): 77 min on 32 vCPUs (Intel Xeon).", "r²SCAN single point with band energies, 3 runs (30 atoms, spin-polarised): from 2.1 min (40 k-points, bands at 20 k-points) to 9.3 min (120 k-points, bands at 185 k-points) on 16 vCPUs (Intel Xeon), summing to 17 min.", "r²SCAN+SOC single point with band energies, 2 runs (30 atoms, 40 k-points): 12 min (bands at 20 k-points) and 1.8 h (with a search for the band edges over many further k-points) on 16 vCPUs (Intel Xeon).", "Together these used 144 vCPU-hours."]}}